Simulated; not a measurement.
{"molecule": "WO2Br2", "what": "The cross section and rate for the ionisation of dibromodioxotungsten by electrons, with its polarisability, in the gas", "formula": "Br2O2W", "about": "Each species is calculated as one molecule in vacuum, in its lowest form found. Molecules are chosen to fill series, and some have never been made.", "series": ["The ions of MO2Br2, in the gas", "The ions of WO2X2, in the gas", "The ions of WOₙBr2, in the gas", "The ions of WO2Brₙ, in the gas"], "method": {"structure": "The lowest form found of the neutral, a singlet, from starts that the learned potential OrbMol-v2 proposed. It was relaxed in ωB97X-D3(BJ), in PySCF.", "cross_section": "The binary-encounter-Bethe (BEB) model of Kim and Rudd (Phys. Rev. A 50, 3954), a formula with no fitted constant, on the binding and kinetic energies of Hartree–Fock orbitals from PySCF 2.15.1. Those are in def2-TZVP. The level with the largest share (75%) of the orbital that ωB97X-D3(BJ)'s ion lacks is moved to ωB97M-V's vertical ionisation energy, as is any that lies above that, and the others keep Hartree–Fock's energies, which are often too deep. The rates depend strongly on those levels, so they're rougher than the peak. It's the total over all the ions that a collision gives, but leaves out excitation followed by autoionisation. Orbitals of like energies are listed together. Atoms beyond Ne have that basis uncontracted, and SBKJC core potentials, after Huo and Kim (Chem. Phys. Lett. 319, 576). Ionisation from those cores is left out.", "on_G₀W₀'s_levels": "The same sum, on ωB97X-D3(BJ)'s orbitals in that basis, with their binding energies from PySCF's G₀W₀ (density-fitted, by analytic continuation), and with no level moved. Each estimates a band of the photoelectron spectrum, without spin–orbit coupling, though beyond about 20 eV a real band often breaks up into satellites. Levels that DFT puts deeper than 40 eV only keep DFT's energies, and are marked so. A level's make-up is Löwdin's, in the free atoms' orbitals.", "dipole_and_polarisability": "ωB97M-V without its VV10 term, in PySCF, with all electrons in x2c-TZVPPall and diffuse functions. The polarisability is the electronic part alone, from the dipole in small static fields."}, "checks_against_measurements": ["On 1 measured peak cross section of a transition metal's compound, BEB on Hartree–Fock's levels is off by 0.30 Å² (2.0%), but that is too few to judge. BEB on G₀W₀'s levels is off by 9.7%.", "The rates, and the cross sections away from the peak, aren't checked.", "On 23 measured first photoelectron bands of transition metals' compounds (mostly closed shells), G₀W₀ is off by a mean of 0.25 eV (2.6%) and at most 0.7 eV, which passes the limit of 5% that was set beforehand. Their deeper levels aren't checked.", "On 16 measured polarisabilities (of hydrides, halides, three metallocenes and OsO4), ωB97M-V is off by a mean of 0.31 Å³ (3.6%), which passes the limit of 6% that was set beforehand, as do its trends. It had no case like this one, so this counts as unchecked."], "doubts": ["Some of these results are doubtful; see the notes after them."], "vertical_ionisation_energy_eV": {"ωB97M-V": 11.46, "PBE0-D3(BJ)": 11.14, "r²SCAN-D4": 10.89, "B2GP-PLYP-D3(BJ)": 11.78, "CCSD(T)": 11.52}, "Hartree–Fock_orbitals_[binding_eV,kinetic_eV,electrons]": [[12.3, 22.0, 2], [12.4, 24.5, 2], [12.7, 24.6, 2], [13.2, 23.3, 2], [13.8, 32.2, 2], [14.0, 58.6, 2, "moved to the ionisation energy"], [15.1, 21.8, 2], [15.7, 57.4, 2], [15.8, 40.9, 2], [16.1, 46.2, 2], [17.1, 61.4, 2], [17.4, 53.8, 2], [29.1, 14.4, 4], [34.9, 81.8, 4], [58.5, 49.8, 6], [98.7, 36.8, 2], [561.1, 794.6, 4]], "BEB_cross_section_Å²": {"12 eV": 0.0339, "15 eV": 1.15, "20 eV": 4.16, "30 eV": 8.4, "50 eV": 12.0, "70 eV": 12.9, "100 eV": 12.7, "200 eV": 10.3, "500 eV": 6.16, "1000 eV": 3.76}, "its_peak": {"eV": 78, "Å²": 12.9}, "BEB_rate_coefficient_for_Maxwellian_electrons_m³_per_s": {"kT = 2 eV": {"value": 1.5e-16, "with_the_methods'_highest_and_lowest_ionisation_energies": [1.5e-16, 1.7e-16]}, "kT = 3 eV": {"value": 1.7e-15, "with_the_methods'_highest_and_lowest_ionisation_energies": [1.7e-15, 1.8e-15]}, "kT = 5 eV": {"value": 1.4e-14, "with_the_methods'_highest_and_lowest_ionisation_energies": [1.4e-14, 1.4e-14]}, "kT = 10 eV": {"value": 8.2e-14, "with_the_methods'_highest_and_lowest_ionisation_energies": [8.1e-14, 8.3e-14]}}, "on_G₀W₀'s_levels": {"G₀W₀_levels_[binding_eV,kinetic_eV,electrons,make-up]": [[11.5, 23.4, 2, "90% Br 4p"], [11.6, 26.2, 2, "84% Br 4p"], [11.7, 38.3, 2, "59% Br 4p, 40% O 2p"], [12.2, 29.6, 2, "73% Br 4p, 24% O 2p"], [12.2, 49.5, 2, "65% O 2p, 32% Br 4p"], [12.7, 33.8, 2, "62% Br 4p, 34% O 2p"], [13.9, 36.5, 2, "52% Br 4p, 32% O 2p"], [13.9, 40.7, 2, "35% Br 4p, 29% O 2p"], [14.2, 40.7, 2, "36% O 2p, 35% W 5d"], [14.4, 46.7, 2, "52% O 2p, 38% W 5d"], [14.7, 60.2, 2, "60% O 2p, 25% W 5d"], [15.1, 51.8, 2, "60% O 2p, 34% W 5d"], [24.8, 14.7, 4, "91% Br 4s"], [28.9, 83.1, 4, "80% O 2s"], [52.3, 49.7, 6, "96% W 5p", "DFT's"], [87.9, 37.2, 2, "97% W 5s", "DFT's"], [524.4, 793.9, 4, "100% O 1s", "DFT's"]], "BEB_cross_section_Å²": {"12 eV": 0.115, "15 eV": 1.79, "20 eV": 5.38, "30 eV": 10.0, "50 eV": 13.9, "70 eV": 14.7, "100 eV": 14.5, "200 eV": 11.6, "500 eV": 6.9, "1000 eV": 4.2}, "its_peak": {"eV": 76, "Å²": 14.8}, "BEB_rate_coefficient_for_Maxwellian_electrons_m³_per_s": {"kT = 2 eV": 2.4e-16, "kT = 3 eV": 2.4e-15, "kT = 5 eV": 1.8e-14, "kT = 10 eV": 9.9e-14}, "agreement": "Its first level, at 11.51 eV, is 1% below ωB97M-V's vertical ionisation energy without its spin–orbit shift. Its peak is 14% above that on Hartree–Fock's levels, and its rate at kT = 3 eV is 40% above theirs."}, "in_ωB97M-V": {"dipole_moment_D": 2.13, "mean_polarisability_Å³": 12.7}, "atoms_in_ωB97X-D3(BJ)_Å": "W 0.000 0.000 0.000; O 1.251 -0.895 -0.693; O 0.546 1.591 0.130; Br -0.461 -0.853 2.189; Br -1.909 -0.062 -1.444", "notes_on_the_results": {"doubts": ["In the reference determinant of B2GP-PLYP-D3(BJ), WO2Br2⁺ at the neutral's structure is a mixture of spins (⟨S²⟩ is 0.92, against 0.75 for a pure doublet), which makes B2GP-PLYP-D3(BJ) less sure."]}, "run_times": ["ωB97X-D3(BJ) relaxations of a neutral species, with its vibrations, and its single points in four functionals and with spin–orbit coupling, and its ions at that structure, its Hartree–Fock orbitals and its dipole in small fields, in PySCF (5 atoms): 815 s on 8 vCPUs (AMD EPYC).", "ωB97X-D3(BJ) single points of a neutral and its cation, with the neutral's Hartree–Fock orbitals and G0W0 levels, in PySCF (5 atoms): 147 s on 4 vCPUs (Intel Xeon)."]}